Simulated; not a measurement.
{"formula": "PrPO4", "space_group": "P2_1/c", "property": "electric field gradients and quadrupole couplings", "method": {"name": "r²SCAN", "program": "our DFT code", "known_error": "In our tests on 74 crystals, 83 quadrupole couplings of various elements lay typically 10% from the measured ones, and within 25% four times in five, though small ones can be far off."}, "notes": ["The gradients are for atoms at rest. Vzz is the tensor's principal value of largest size. A coupling is the size of eQVzz/h, for the isotope's tabulated quadrupole moment Q (Stone, IAEA, INDC(NDS)-0833, 2021). A site's number counts its element's sites in the structure's order.", "Any hyperfine field from the 4f moments of Pr is left out.", "The remaining notes are on the crystal's structure and ground state.", "Pr is calculated as trivalent, with its 4f electrons held in the core, so their moment and levels are left out. Its PAW file is pslibrary's, regenerated with an added f projector that was set by agreement with VASP.", "Pr's filled 4f level can really lie above the anions' bands, and narrow the gap greatly.", "The gap in r²SCAN is usually too narrow, unless a real 4f level lies inside it."], "caution": "The crystal's structure or ground state is in some doubt; see the notes after the results.", "structure": {"cell": {"a": 6.453, "b": 7.034, "c": 8.215, "beta": 126.29}, "sites": [["Pr", "4e", 0.1823, 0.1583, 0.282], ["P", "4e", 0.3091, 0.6627, 0.1965], ["O", "4e", 0.1179, 0.6684, 0.6191], ["O", "4e", 0.1931, 0.5062, 0.2506], ["O", "4e", 0.3335, 0.6056, 0.0275], ["O", "4e", 0.4153, 0.2129, 0.1262]], "relaxed_in": "r²SCAN", "starting_structure": "a measured one from the Crystallography Open Database"}, "values": {"sites": {"Pr": {"Vzz_1e21_V_per_m2": null}, "P": {"Vzz_1e21_V_per_m2": -1.02, "asymmetry": 0.54}, "O1": {"Vzz_1e21_V_per_m2": 7.67, "asymmetry": 0.15, "Vzz_axis": "towards a neighbouring P", "isotope": "17O", "quadrupole_coupling_size_MHz": 4.75, "highest_NQR_line_MHz": 1.42}, "O2": {"Vzz_1e21_V_per_m2": 8.3, "asymmetry": 0.27, "Vzz_axis": "towards a neighbouring P", "isotope": "17O", "quadrupole_coupling_size_MHz": 5.14, "highest_NQR_line_MHz": 1.52}, "O3": {"Vzz_1e21_V_per_m2": 7.75, "asymmetry": 0.18, "Vzz_axis": "towards a neighbouring P", "isotope": "17O", "quadrupole_coupling_size_MHz": 4.8, "highest_NQR_line_MHz": 1.43}, "O4": {"Vzz_1e21_V_per_m2": 8.18, "asymmetry": 0.27, "Vzz_axis": "towards a neighbouring P", "isotope": "17O", "quadrupole_coupling_size_MHz": 5.07, "highest_NQR_line_MHz": 1.5}}}, "ground_state": {"method": "r²SCAN", "program": "our DFT code", "energy_above_hull_meV_per_atom": 0, "magnetic_order_without_4f_moments": "none"}, "notes_on_the_results": {"notes": ["In 10²¹ V/m², Vzz comes out as +9.71 (asymmetry 0.71) at Pr. That isn't given as a value, since the 4f electrons are frozen as a round shell, which leaves out their own gradient.", "By Löwdin's projections, O2's p orbital along the axis of Vzz holds 1.55 electrons, and the two across it 1.77 each on average; O3's p orbital along the axis of Vzz holds 1.56 electrons, and the two across it 1.76 each on average; O4's p orbital along the axis of Vzz holds 1.56 electrons, and the two across it 1.76 each on average. These counts move charge from anions to cations, so they compare only between sites with like neighbours, and to about 0.03 electron. In our tests such counts followed large changes of a gradient, but not always those of about 10%.", "The remaining notes are on the crystal's structure and ground state.", "Only estimates put some other structures of this formula higher, so one may still be lower. They rest partly on a stored DFT result in VASP's r²SCAN, shifted by a fit to the scale of our DFT code's r²SCAN, and partly on a structure that a learned potential relaxed, and DFT didn't."]}, "run_times": {"this_property": ["Our DFT code, r²SCAN single point with electric field gradients (24 atoms, 126 k-points): 11 s on 16 vCPUs (AMD EPYC).", "Our DFT code, r²SCAN single point (24 atoms, 126 k-points): 16 s on 16 vCPUs (AMD EPYC).", "Together these used 7.2 vCPU-minutes."]}}